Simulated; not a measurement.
{"formula": "CaAu5Ge2", "space_group": "Immm", "property": "Bader charges", "method": {"name": "r²SCAN, with Bader's analysis of the density", "program": "our DFT code", "known_error": "In our tests on over 100 crystals, our DFT code's and VASP's mean charges of an element differed by 0.01 e in the median, and by about 0.3 e at most, in perchlorates, where our DFT code's match a calculation with all the electrons."}, "notes": ["Sites are numbered by element in the order of the structure's list, and are given only where an element's atoms differ by 0.05 e or more.", "A Bader charge is not an oxidation state: in a salt it's usually smaller, and in an alloy it also counts how the atoms share the space.", "Our own script averages the atoms' charges, and gives any maximum of the density on a bond between two like atoms of a non-metal or metalloid to those atoms.", "Electrons between the atoms, as in an electride, count as an atom's unless the density has a maximum there.", "The values leave out spin–orbit coupling."], "structure": {"cell": {"a": 4.275, "b": 7.26, "c": 10.308}, "sites": [["Ca", "2a", 0, 0, 0], ["Au", "2d", 0.5, 0, 0.5], ["Au", "8l", 0, 0.2012, 0.3628], ["Ge", "4j", 0.5, 0, 0.2514]], "relaxed_in": "r²SCAN", "starting_structure": "a calculated one from the Alexandria database"}, "values": {"mean_charges_e": {"Ca": 1.51, "Au": -0.44, "Ge": 0.36}, "charges_of_unlike_sites_e": {"Au1": -0.29, "Au2": -0.48}, "mean_basin_volumes_Å3": {"Ca": 14.8, "Au": 22.4, "Ge": 16.5}}, "ground_state": {"method": "r²SCAN", "program": "our DFT code", "energy_above_hull_meV_per_atom": 66, "magnetic_order": "none"}, "run_times": {"this_property": ["Our DFT code, r²SCAN single point with Bader charges (8 atoms, 576 k-points): 32 s on 4 vCPUs (AMD EPYC)."]}}